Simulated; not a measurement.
{"formula": "Ca2Au5Ga4", "space_group": "Fmmm", "property": "optical response and colour of a metal", "method": {"name": "r²SCAN", "program": "dft", "known_error": "In our tests on 21 metals, its reflectance near 633 nm missed the measured one by 4 percentage points in the median, but by 19 to 28 in copper, TiN and AuAl₂, and in an earlier test by 38 in VN."}, "notes": ["The spectrum is that of independent particles, without local fields or spin–orbit coupling. The free electrons' damping isn't calculated, but taken as 0.1 eV. The transitions between bands are smeared by 0.1 eV, and their lifetimes, which would smooth peaks and dips, are left out.", "A reflectance is a flat surface's at normal incidence, and the colour is that of its mirror reflection in daylight. They and ε are means over polarisations. The film is free-standing and has that mean ε, and the sunlight is AM1.5G. The sphere is far smaller than the wavelength, and a value for a range is a mean over photon energy.", "r²SCAN puts the filled d bands of Au too high, so any transitions from them begin too low, in a true metal by some tenths of an eV.", "The lowest plasmon is taken as the first energy at which ε₁ rises through zero with an ε₂ under 2, or under 5 if that zero is sharp. The strongest peak of energy loss can lie far higher. Over 8 eV ε₁ often grazes zero, so the plasmon can be many eV wide, and another zero could have counted. Its energy hasn't been tested against measurement."], "values": {"unscreened_plasma_energy_of_free_electrons_eV": 4.49, "least_unscreened_plasma_energy_over_polarisations_eV": 3.86, "polarisation_of_plasmon_and_onset": "along c", "lowest_plasmon_eV": 12.01, "interband_onset_eV": null, "reflectance_percent": {"450 nm": 50, "550 nm": 62, "633 nm": 68, "650 nm": 69}, "permittivity_at_633_nm": {"ε1": -12, "ε2": 12}, "interband_ε2": {"0.5 eV": 103, "0.75 eV": 61, "1 eV": 51, "1.25 eV": 35, "1.5 eV": 22, "2 eV": 12, "3 eV": 8.3, "5 eV": 5.6}, "plasmonic_quality_−ε1/ε2_at_633_nm": 0.93, "colour_CIELAB": {"L*": 83, "a*": 0, "b*": 10, "C*": 10}, "sunlight_absorbed_by_an_opaque_piece_percent": 31, "daylight_through_a_10_nm_film_percent": 34, "width_of_hyperbolic_range_eV": 0.0, "absorption_of_a_small_sphere_in_water_um2_per_um3": {"400 to 700 nm": 24, "700 to 1350 nm": 3.8}, "mean_interband_ε2_from_800_to_2500_nm": 51}, "structure": {"cell": {"a": 5.92, "b": 9.854, "c": 15.599}, "sites": [["Ca", "8i", 0, 0, 0.3613], ["Au", "4a", 0, 0, 0], ["Au", "8e", 0.25, 0.25, 0], ["Au", "8f", 0.25, 0.25, 0.25], ["Ga", "16m", 0, 0.1493, 0.1326]], "relaxed_in": "r²SCAN", "starting_structure": "a calculated one from the Alexandria database"}, "ground_state": {"method": "r²SCAN", "program": "dft", "energy_above_hull_meV_per_atom": 106, "magnetic_order": "none"}, "notes_on_the_results": {"notes": ["The free electrons' plasma energy is 4.49 eV (4.3 along a, 3.9 along b and 5.2 along c). The plasmon is given for light polarised along c, where the crystal conducts best. With the transitions between bands, the lowest plasmon lies at 12.01 eV, where that polarisation's ε₁ rises through zero and ε₂, with the free electrons' part, is 1.1.", "For light polarised along c, the ε₂ of the transitions between bands is already over 1 at 0.3 eV, the lowest energy that is looked at, so no onset is given. A clear window, in which it stays under 1 just above the plasmon, is looked for only where the plasmon lies under 5 eV.", "At 633 nm, by axis, ε is −7.5 + 12i along a, −9.4 + 12i along b and −18 + 14i along c. Depending on the polarisation, it reflects 61% along a, 65% along b and 77% along c, a contrast of 16 points.", "The absorption of a small sphere of it in water has no strong, clear peak between 0.5 and 5 eV, but rises to 89 μm² per μm³ by 5 eV. The sphere's plasmon needs ε₁ near −3.5 and a small ε₂.", "From 3.94 eV to 4.61 eV, ε₁ is negative for one polarisation and positive for another, and that is the widest of several such stretches. But to count as hyperbolic it has to be larger in size than ε₂ in both, and no such range is 0.05 eV wide. Within that stretch it comes nearest at 4.32 eV, where ε is −2.0 + 7.7i along a, 0.98 + 6.3i along b and −3.8 + 4.5i along c."]}, "run_times": {"this_property": ["r²SCAN single point with independent-particle optics (11 atoms, 288 k-points, 144-point k-mesh for the optics, 161 bands, k·p interpolation between the k-points): 3.8 min on 4 vCPUs (Intel Xeon)."]}}